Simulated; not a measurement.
{"formula": "TiRh2Zn", "space_group": "P4/mmm", "property": "electric field gradients and quadrupole couplings", "method": {"name": "r²SCAN", "program": "dft", "known_error": "In our tests on 74 crystals, 83 quadrupole couplings of various elements lay typically 10% from the measured ones, and within 25% four times in five, though small ones can be far off."}, "notes": ["The gradients are for atoms at rest. Vzz is the tensor's principal value of largest size. A coupling is the size of eQVzz/h, for the isotope's tabulated quadrupole moment Q (Stone, IAEA, INDC(NDS)-0833, 2021)."], "caution": "Some of these results are doubtful; see the notes after them.", "structure": {"cell": {"a": 3.073, "c": 5.907}, "sites": [["Ti", "1a", 0, 0, 0], ["Rh", "2h", 0.5, 0.5, 0.248], ["Zn", "1b", 0, 0, 0.5]], "relaxed_in": "r²SCAN", "starting_structure": "a calculated one from the Open Quantum Materials Database"}, "values": {"sites": {"Ti": {"Vzz_1e21_V_per_m2": 2.15, "asymmetry": 0.0, "isotope": "49Ti", "quadrupole_coupling_size_MHz": 12.8, "highest_NQR_line_MHz": 2.75}, "Rh": {"Vzz_1e21_V_per_m2": -6.66, "asymmetry": 0.0}, "Zn": {"Vzz_1e21_V_per_m2": -0.88, "asymmetry": 0.0, "Vzz_axis": "along c", "isotope": "67Zn", "quadrupole_coupling_size_MHz": 2.59, "highest_NQR_line_MHz": 0.778}}}, "ground_state": {"method": "r²SCAN", "program": "dft", "energy_above_hull_meV_per_atom": 41, "magnetic_order": "none"}, "notes_on_the_results": {"notes": ["At Ti and Rh, a coarser mesh of k-points may change the gradient by up to a quarter, or by 0.04 × 10²¹ V/m² where it is small.", "The remaining notes are on the crystal's structure and ground state.", "The crystal lies 41 meV per atom above another structure of this formula, one from the Materials Project in space group Fm-3m."]}, "run_times": {"this_property": ["r²SCAN single point with electric field gradients (4 atoms, 17,576 k-points): 24 s on 16 vCPUs (Intel Xeon).", "r²SCAN single point with electric field gradients (4 atoms, 7,056 k-points): 29 s on 4 vCPUs (Intel Xeon).", "Together these used 8.3 vCPU-minutes."]}}